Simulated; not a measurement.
{"formula": "Sc2MnCo5B2", "space_group": "P4/mbm", "property": "electric field gradients and quadrupole couplings", "method": {"name": "r²SCAN", "program": "dft", "known_error": "In our tests on 74 crystals, none a known magnet or with a U, 83 quadrupole couplings lay typically 10% from the measured ones, but small ones can be far off, and in four salts with nearly degenerate d orbitals Fe's Mössbauer splittings were mostly 1.6 to 3 times too large."}, "notes": ["The gradients are for atoms at rest. Vzz is the tensor's principal value of largest size. A coupling is the size of eQVzz/h, for the isotope's tabulated quadrupole moment Q (Stone, IAEA, INDC(NDS)-0833, 2021). A site's number counts its element's sites in the structure's order.", "The remaining notes are on the crystal's structure and ground state.", "r²SCAN puts the magnetic metals Cr, Fe and Co too low in energy beside many of their compounds, so one that has been made can seem unstable, most of all where that element is among its competing phases.", "r²SCAN can give a metal moments that are too large, or that the real one lacks, and can choose the wrong order."], "caution": "Some of these results are doubtful; see the notes after them.", "structure": {"cell": {"a": 8.73, "c": 2.945}, "sites": [["Sc", "4g", 0.1761, 0.6761, 0], ["Mn", "2a", 0, 0, 0], ["Co", "2c", 0, 0.5, 0.5], ["Co", "8j", 0.0684, 0.2227, 0.5], ["B", "4g", 0.3796, 0.8796, 0]], "relaxed_in": "r²SCAN", "starting_structure": "a guess, made by putting other elements into another crystal's structure, and relaxing or resizing it with learned potentials"}, "values": {"sites": {"Sc": {"Vzz_1e21_V_per_m2": 3.01, "asymmetry": 0.83, "isotope": "45Sc", "quadrupole_coupling_size_MHz": 16.0, "highest_NQR_line_MHz": 3.17}, "Mn": {"Vzz_1e21_V_per_m2": -0.7, "asymmetry": 0.58, "isotope": "55Mn", "quadrupole_coupling_size_MHz": 5.55, "highest_NQR_line_MHz": 1.57}, "Co1": {"Vzz_1e21_V_per_m2": -3.73, "asymmetry": 0.93, "isotope": "59Co", "quadrupole_coupling_size_MHz": 37.9, "highest_NQR_line_MHz": 7.37}, "Co2": {"Vzz_1e21_V_per_m2": -1.94, "asymmetry": 0.29, "isotope": "59Co", "quadrupole_coupling_size_MHz": 19.7, "highest_NQR_line_MHz": 4.19}, "B": {"Vzz_1e21_V_per_m2": 0.15, "asymmetry": 0.6, "Vzz_axis": "at right angles to c", "isotope": "11B", "quadrupole_coupling_size_MHz": 0.143, "highest_NQR_line_MHz": 0.076}}}, "ground_state": {"method": "r²SCAN", "program": "dft", "energy_above_hull_meV_per_atom": 11, "magnetic_order": "antiferromagnetic", "kind_of_order_is_decided_in_this_method": false}, "notes_on_the_results": {"notes": ["By Löwdin's projections, B's p orbital along the axis of Vzz holds 0.97 electrons, and the two across it 0.97 each on average. These counts move charge from anions to cations, so they compare only between sites with like neighbours, and to about 0.03 electron. In our tests an imbalance of under 0.2 electron followed the gradient poorly.", "At Sc, Mn, Co1 and Co2, a coarser mesh of k-points may change the gradient by up to a quarter, or by 0.04 × 10²¹ V/m² where it is small.", "The gradients are those of the magnetic state, whose order, uneven filling of the orbitals or slight distortion can give a site a gradient or an asymmetry that the structure's symmetry forbids. Where it makes a site's atoms differ, the largest is given. Vzz runs from −1.94 to −1.35 at Co2. An NQR line leaves out the hyperfine field of that order, which would split it.", "Where the asymmetry is near 1, Vzz's sign and axis say little.", "The remaining notes are on the crystal's structure and ground state.", "The magnetic order is undecided, since the lowest states are too close to rank with confidence.", "In its magnetic order, a distortion strains the crystal by up to 0.2%, which is averaged out in the structure that is given."]}, "run_times": {"this_property": ["r²SCAN single point with electric field gradients, 2 runs (20 atoms, spin-polarised): 95 s (384 k-points) and 4.0 min (864 k-points) on 16 vCPUs (AMD EPYC).", "r²SCAN single point (20 atoms, 384 k-points, spin-polarised): 2.5 min on 16 vCPUs (AMD EPYC).", "Together these used 2.2 vCPU-hours."]}}